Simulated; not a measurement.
{"formula": "Ir3Te2Se4", "space_group": "C2/m", "property": "Bader charges", "method": {"name": "r²SCAN, with Bader's analysis of the density", "program": "our DFT code", "known_error": "In our tests on over 100 crystals, our DFT code's and VASP's mean charges of an element differed by 0.01 e in the median, and by about 0.3 e at most, in perchlorates, where our DFT code's match a calculation with all the electrons."}, "notes": ["Sites are numbered by element in the order of the structure's list, and are given only where an element's atoms differ by 0.05 e or more.", "A Bader charge is not an oxidation state: in a salt it's usually smaller, and in an alloy it also counts how the atoms share the space.", "Our own script averages the atoms' charges, and gives any maximum of the density on a bond between two like atoms of a non-metal or metalloid to those atoms.", "Electrons between the atoms, as in an electride, count as an atom's unless the density has a maximum there.", "The values leave out spin–orbit coupling."], "structure": {"cell": {"a": 19.025, "b": 3.852, "c": 5.27, "beta": 92.65}, "sites": [["Ir", "2a", 0, 0, 0], ["Ir", "4i", 0.3367, 0, 0.5147], ["Te", "4i", 0.4529, 0, 0.2819], ["Se", "4i", 0.1234, 0, 0.2109], ["Se", "4i", 0.2203, 0, 0.7255]], "relaxed_in": "r²SCAN", "starting_structure": "a calculated one from the Open Quantum Materials Database"}, "values": {"mean_charges_e": {"Ir": 0.02, "Te": 0.32, "Se": -0.18}, "charges_of_unlike_sites_e": {"Ir1": -0.18, "Ir2": 0.12, "Se1": -0.24, "Se2": -0.12}, "mean_basin_volumes_Å3": {"Ir": 18.6, "Te": 24.0, "Se": 22.2}}, "ground_state": {"method": "r²SCAN", "program": "our DFT code", "energy_above_hull_meV_per_atom": 25, "magnetic_order": "none"}, "run_times": {"this_property": ["Our DFT code, r²SCAN single point with Bader charges (9 atoms, 480 k-points): 15 s on 16 vCPUs (AMD EPYC)."]}}